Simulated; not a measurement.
{"material": "amorphous La₂O₃", "defect": "interstitial Ti", "method": "These results are calculated by density functional theory, in the hybrid HSE06 unless a key names another functional. The film is modelled by 6 periodic cells, with no surface, which were chosen from 9 for a low energy and a wide gap. First the learned potential PET-MAD-S 1.6 quenched them from the melt at about 400 K/ps, with springs to keep hot anions from pairing. r²SCAN then aged each by keeping whichever of over 100 local disturbances lowered it, and r²SCAN+rVV10 relaxed it to zero stress. Plain r²SCAN then relaxed its atoms once more. Each site is a random hollow of a cell. The film only relaxes about the defect, and isn't melted or annealed with it, so an impurity that was there during growth may be bonded otherwise. The search can move the defect by a bond or more, and to another place at each charge. Our plane-wave PAW DFT code relaxed each charge at fixed volume and spin, first in r²SCAN (500 eV) from distorted starts and from the neighbouring charges' structures, and then in HSE06 (450 eV) from the best of those, at Γ. Spin–orbit coupling and zero-point motion are left out. Charged cells have Kumagai and Oba's correction, and vertical levels that of Gake et al., both in our own code, with the film's dielectric constants from perturbation theory in r²SCAN, at Γ in one to three of its cells.", "known_error": "In our tests, mostly on vacancies, H and main-group guests in oxides and nitrides, a site's thermodynamic level in HSE06 moved by 0.05 eV in VASP at the same structures (root mean square), by 0.2 in a cell four times as large, and by 0.2 with 60% more starts, which moved a mean of six sites by 0.1. Most hardly moved, and a few by 1 eV or more. Those starts moved HSE06's vertical levels by 0.4 eV, and formation energies in both HSE06 and r²SCAN by 0.2, apart from two sites in Si₃N₄. Where we compared them, HSE06's gaps of such cells lay from about 1.5 eV under measured ones (SiO₂ and AlN) to about 1 over (Nb₂O₅), so whether a level near an edge is in a real film's gap isn't settled.", "check_against_measurements": "In HSE06, eleven vertical levels in amorphous oxides were 0.9 eV from measured absorption, photoemission and detrapping energies (root mean square), which misses our bar of 0.6, though an absorption also has the attraction that these leave out. The error in a change was 1.2 eV, against 2.1 for predicting none. HSE06's thermodynamic levels in two silicate glasses failed against redox potentials in melts: under 80% of pairs were in order, and changes were worse than predicting none. A melt compensates each charge and these cells don't, and the errors follow the defect's charge, by about 1 eV for each unit.", "definitions": "A level is the Fermi level at which two relaxed charges are equal in energy, whatever barrier lies between them. A vertical level keeps the atoms of its first charge, and has no attraction between electron and hole. Each method's edges are its own highest filled and lowest empty levels of the same cell with nothing added. They can be tail states, and they and the film's own traps can lie on the miscoordinated atoms that a fast quench leaves. U is the level at which a charge gains an electron less that at which it loses one. It is given only at sites where every carrier is on or beside the defect, and the spin on the Ti changes in both steps with no bond between anions made or broken, so its mean needn't be the difference of the mean levels. A carrier counts as spread if under about half of it lies in a sphere of 15 atoms' volume. So small a cell can't hold a shallow, hydrogen-like state. A state with no unpaired electron is spin-restricted. Each method has its own state of each charge, which is the lowest that it found, except that one with a spread carrier has to be 0.7 eV lower to count, and one with a carrier trapped elsewhere 0.5 eV. Charges that weren't tried can be lower, as the film itself can trap further carriers. A bond is any contact within 0.45 Å of the covalent radii's sum that no third atom bridges at over 80°. Formation energies have the Fermi level at the method's own valence edge, and exchange atoms with ω-Ti. They leave out what the glass itself gained, where undoing the defect shows a gain. If the Ti held all the change, its formal valence would be the charge. An atom's spin or share is that in its Voronoi cell.", "charges_tried": ["+4", "+3", "+2", "+1", "0"], "site": "2 of 6", "place_angstrom": [5.93, 7.62, 10.67], "the_host_cells_atoms_by_number_of_bonds_in_r2scan": {"La": {"5": 3, "6": 22, "7": 17}, "O": {"3": 2, "4": 45, "5": 16}}, "structure_before_relaxing_made_from_the_r2scan_host": {"lattice_angstrom": [[12.335, 0.01, 0.877], [-0.002, 11.913, -0.196], [0.878, -0.191, 12.396]], "positions_angstrom": {"La1": [11.72, 5.11, 2.46], "La2": [-0.55, 11.29, 6.89], "La3": [0.9, 1.71, 1.1], "La4": [11.91, 8.24, 10.0], "La5": [2.47, 1.95, 6.88], "La6": [9.35, 4.81, 5.57], "La7": [5.28, 7.83, 4.28], "La8": [2.35, 6.82, 10.93], "La9": [1.89, 8.21, 2.51], "La10": [5.73, 7.85, 12.79], "La11": [8.53, 6.84, 8.87], "La12": [2.26, 8.27, 6.53], "La13": [7.99, 1.18, 5.45], "La14": [11.58, 1.24, 11.37], "La15": [8.39, 9.95, 6.96], "La16": [6.01, 4.24, 5.28], "La17": [12.45, 4.73, 8.74], "La18": [10.78, 10.87, 4.15], "La19": [6.68, 4.96, 1.93], "La20": [8.9, 7.6, 3.57], "La21": [12.09, 2.6, 5.4], "La22": [7.6, 1.67, 12.26], "La23": [9.28, 2.29, 2.24], "La24": [8.81, 10.61, 10.52], "La25": [4.78, 1.64, 3.23], "La26": [5.71, 0.94, 9.25], "La27": [4.99, 11.0, 5.89], "La28": [4.18, 5.23, 8.03], "La29": [11.47, 10.15, 0.89], "La30": [1.86, 11.37, 3.78], "La31": [7.36, 10.86, 2.18], "La32": [6.46, 4.61, 10.71], "La33": [4.02, 11.33, 0.02], "La34": [5.31, 8.68, 8.92], "La35": [8.42, 8.11, 0.33], "La36": [2.36, 10.85, 9.66], "La37": [3.16, 4.82, 1.18], "La38": [2.68, 2.66, 10.33], "La39": [10.42, 4.86, 11.69], "La40": [9.26, 2.66, 8.71], "La41": [11.43, 7.8, 6.16], "La42": [2.6, 4.99, 4.57], "O43": [13.7, 0.99, 9.83], "O44": [10.68, 9.62, 11.58], "O45": [9.04, 0.3, 3.48], "O46": [5.75, 0.48, 1.49], "O47": [4.12, 3.51, 6.28], "O48": [9.9, 0.02, 6.37], "O49": [3.83, 12.54, 10.68], "O50": [4.22, 10.81, 8.15], "O51": [10.41, 9.34, 8.23], "O52": [6.82, 8.51, 2.63], "O53": [7.16, 2.91, 3.63], "O54": [9.44, 6.22, 1.58], "O55": [1.07, 9.84, 7.94], "O56": [4.53, 5.93, 11.65], "O57": [6.68, -0.18, 10.95], "O58": [13.6, 3.72, 6.82], "O59": [6.92, 11.98, 7.09], "O60": [12.28, 0.83, 3.84], "O61": [8.77, 4.7, 9.81], "O62": [4.46, 9.42, 14.0], "O63": [2.85, 0.79, 2.04], "O64": [1.49, 7.08, 4.57], "O65": [8.97, 3.46, 13.06], "O66": [13.6, 8.9, 11.7], "O67": [9.36, 6.72, 6.78], "O68": [0.82, 0.82, 5.74], "O69": [2.44, 3.52, 12.39], "O70": [7.61, 9.08, 9.07], "O71": [3.99, 6.8, 2.36], "O72": [4.2, 6.32, 5.82], "O73": [7.81, 3.28, 6.62], "O74": [9.55, 9.46, 2.18], "O75": [2.21, 4.11, 8.59], "O76": [9.97, 7.04, 10.69], "O77": [10.15, 0.45, 9.63], "O78": [0.04, 12.14, -0.8], "O79": [4.74, 3.26, 9.47], "O80": [6.17, 6.3, 8.95], "O81": [8.75, 0.69, 0.34], "O82": [6.63, 6.41, 0.06], "O83": [4.5, 4.07, 3.35], "O84": [7.11, 6.02, 4.21], "O85": [11.06, 3.02, 0.91], "O86": [7.36, 2.37, 10.06], "O87": [0.24, 6.95, 7.19], "O88": [5.2, 3.7, 0.49], "O89": [6.73, 9.67, 0.01], "O90": [1.15, 6.62, 0.94], "O91": [3.41, 9.48, 4.81], "O92": [10.41, 3.51, 3.92], "O93": [3.61, 9.33, -1.38], "O94": [6.29, -0.03, 4.3], "O95": [11.18, 3.22, 10.17], "O96": [3.25, 7.37, 8.6], "O97": [12.62, 5.98, 11.01], "O98": [12.51, -1.95, 6.03], "O99": [9.59, 9.13, 5.15], "O100": [1.11, 3.88, 2.87], "O101": [6.24, 9.04, 6.2], "O102": [10.73, 3.74, 7.1], "O103": [12.7, 9.93, 2.89], "O104": [10.87, 6.38, 4.28], "O105": [3.54, 0.73, 5.07], "Ti106": [5.93, 7.62, 10.67]}}, "gap_in_hse06_ev": 4.82, "gap_in_r2scan_ev": 3.8, "levels": [{"charges": "+4/+3", "above_valence_edge_in_hse06_ev": 3.25, "below_conduction_edge_in_hse06_ev": 1.58, "above_valence_edge_in_r2scan_ev": 2.61}, {"charges": "+3/+2", "above_valence_edge_in_hse06_ev": 4.08, "below_conduction_edge_in_hse06_ev": 0.74, "above_valence_edge_in_r2scan_ev": 3.25, "notes_on_hse06": ["Here a carrier lies mainly on the film's atoms beyond the defect's first neighbours at charge +2, in a trap that the film has anyway or that the defect made."]}, {"charges": "+2/+1", "above_valence_edge_in_hse06_ev": 4.0, "below_conduction_edge_in_hse06_ev": 0.83, "above_valence_edge_in_r2scan_ev": 3.38, "notes_on_hse06": ["Here a carrier lies mainly on the film's atoms beyond the defect's first neighbours at charge +2 and +1, in a trap that the film has anyway or that the defect made."]}, {"charges": "+1/0", "above_valence_edge_in_hse06_ev": 4.24, "below_conduction_edge_in_hse06_ev": 0.58, "above_valence_edge_in_r2scan_ev": 3.4, "notes_on_hse06": ["Here a carrier lies mainly on the film's atoms beyond the defect's first neighbours at charge +1 and 0, in a trap that the film has anyway or that the defect made."]}, {"charges": "+3/+1", "above_valence_edge_in_hse06_ev": 4.04, "below_conduction_edge_in_hse06_ev": 0.78, "above_valence_edge_in_r2scan_ev": 3.32, "notes_on_hse06": ["Here a carrier lies mainly on the film's atoms beyond the defect's first neighbours at charge +1, in a trap that the film has anyway or that the defect made."]}], "vertical_levels": [{"from_charge": "+4", "to_charge": "+3", "above_valence_edge_in_hse06_ev": 4.52, "below_conduction_edge_in_hse06_ev": 0.3}, {"from_charge": "+3", "to_charge": "+4", "above_valence_edge_in_hse06_ev": 1.87, "below_conduction_edge_in_hse06_ev": 2.95}], "gained_by_the_glass_itself_in_hse06_ev": 0.91, "gained_by_the_glass_itself_in_r2scan_ev": 0.71, "states_in_hse06": [{"charge": "+4", "unpaired_electrons": 0, "lowest_of_the_charges_tried_at_fermi_levels": "below 3.25 eV", "formation_energy_in_r2scan_ev": -11.53, "correction_included_in_hse06_ev": 1.53, "bonds_of_the_added_Ti": "O at 1.81, O at 1.81, O at 1.82, O at 1.85 Å", "other_minima": [{"uncorrected_energy_over_this_in_hse06_ev": 0.17, "unpaired_electrons": 0}], "unpaired_electrons_tried_in_either_method": [0], "starts": {"HSE06": 2, "r²SCAN": 10}, "largest_force_ev_per_angstrom": 0.032, "relaxed_positions_of_atoms_that_moved_over_0.15_angstrom": {"La1": [12.07, 4.57, 2.23], "La3": [1.42, 1.18, 0.94], "La4": [11.71, 8.32, 9.98], "La5": [2.64, 2.04, 6.86], "La6": [9.33, 4.63, 5.19], "La7": [6.76, 7.32, 5.72], "La8": [2.1, 7.1, 11.02], "La9": [0.84, 7.92, 2.48], "La10": [5.04, 7.92, 15.9], "La11": [8.3, 6.76, 8.82], "La12": [1.98, 8.48, 6.58], "La13": [8.14, 1.32, 5.46], "La14": [11.97, 1.75, 11.34], "La15": [8.49, 10.2, 6.97], "La16": [5.91, 3.92, 6.6], "La17": [12.5, 4.78, 8.44], "La19": [6.59, 5.02, 2.23], "La20": [9.42, 7.64, 2.97], "La21": [12.31, 2.55, 5.27], "La22": [6.88, 1.79, 12.62], "La23": [9.14, 2.31, 2.09], "La24": [9.02, 11.58, 10.65], "La25": [4.77, 1.61, 3.57], "La26": [5.83, 0.81, 9.35], "La27": [5.1, 10.88, 6.05], "La28": [3.94, 5.95, 8.24], "La29": [10.77, 10.54, 0.67], "La30": [2.0, 11.23, 3.98], "La31": [7.19, 10.68, 2.85], "La32": [6.39, 4.36, 10.39], "La33": [4.01, 10.66, 0.66], "La34": [5.36, 9.19, 9.49], "La35": [7.83, 8.4, -0.16], "La36": [2.19, 10.98, 9.81], "La37": [3.21, 4.56, 0.89], "La38": [3.03, 3.11, 10.17], "La39": [10.33, 5.02, 11.63], "La40": [9.45, 2.76, 8.69], "La41": [11.0, 7.8, 6.21], "La42": [2.86, 4.96, 4.45], "O43": [14.1, 1.31, 10.02], "O44": [10.27, 9.74, 11.3], "O46": [5.93, 0.09, 1.63], "O47": [4.88, 2.84, 8.38], "O49": [3.64, 11.61, 11.59], "O50": [4.35, 11.01, 8.4], "O51": [10.24, 9.31, 8.05], "O52": [6.12, 9.18, 4.48], "O53": [7.61, 3.17, 3.85], "O54": [8.5, 6.55, 1.06], "O55": [0.89, 10.01, 7.97], "O56": [3.97, 5.34, 10.55], "O57": [6.68, -1.05, 10.72], "O58": [13.73, 3.71, 6.66], "O59": [7.05, 12.08, 7.25], "O60": [12.54, 0.5, 3.73], "O61": [8.63, 4.65, 9.85], "O62": [3.58, 9.23, 14.71], "O63": [3.14, 0.4, 2.37], "O64": [2.04, 7.19, 4.44], "O65": [8.46, 3.36, 13.14], "O66": [13.21, 9.15, 11.73], "O67": [8.99, 6.59, 6.62], "O69": [2.16, 3.13, 12.32], "O70": [6.79, 7.55, 10.75], "O71": [4.19, 5.92, 2.69], "O72": [4.73, 6.13, 5.89], "O73": [8.07, 3.27, 6.77], "O74": [8.75, 9.47, 1.67], "O75": [2.33, 4.32, 8.28], "O76": [9.77, 7.08, 10.53], "O77": [10.59, 0.72, 9.55], "O79": [5.09, 2.66, 11.38], "O80": [6.26, 5.57, 8.34], "O81": [9.3, 0.76, 0.19], "O82": [5.2, 5.71, 0.1], "O83": [4.23, 3.2, 5.27], "O84": [7.77, 6.18, 3.99], "O85": [10.61, 3.57, 0.67], "O86": [7.75, 1.8, 10.28], "O87": [0.06, 7.07, 7.04], "O88": [4.9, 3.22, 1.85], "O89": [5.55, 8.54, 1.07], "O90": [1.26, 6.36, 0.81], "O91": [3.36, 9.61, 5.22], "O92": [10.65, 3.34, 3.7], "O93": [3.43, 8.5, -0.77], "O94": [6.33, 0.22, 4.65], "O95": [11.27, 3.54, 9.97], "O96": [3.2, 8.0, 8.74], "O97": [12.51, 6.23, 10.98], "O98": [12.43, -2.18, 5.9], "O99": [9.25, 9.17, 4.98], "O100": [1.5, 3.75, 2.76], "O101": [6.81, 8.68, 7.71], "O102": [10.88, 3.73, 6.86], "O103": [11.4, 9.2, 2.63], "O104": [11.18, 6.48, 4.04], "O105": [3.63, 0.49, 5.39], "Ti106": [5.71, 7.3, 12.17]}}, {"charge": "+3", "unpaired_electrons": 1, "carriers": "on or beside the defect", "lowest_of_the_charges_tried_at_fermi_levels": "above 3.25 eV and below 4.04 eV", "formation_energy_in_r2scan_ev": -8.91, "correction_included_in_hse06_ev": 0.97, "bonds_of_the_added_Ti": "O at 1.90, O at 1.92, O at 1.93, O at 1.95 Å", "atoms_with_most_spin": [{"atom": "Ti106", "spin": 0.8}], "unpaired_electrons_tried_in_either_method": [1], "starts": {"HSE06": 1, "r²SCAN": 17}, "largest_force_ev_per_angstrom": 0.032, "relaxed_positions_of_atoms_that_moved_over_0.15_angstrom": {"La1": [12.09, 4.58, 2.24], "La3": [1.41, 1.22, 0.96], "La4": [11.69, 8.32, 10.01], "La5": [2.66, 2.05, 6.87], "La6": [9.32, 4.62, 5.19], "La7": [6.74, 7.29, 5.73], "La8": [2.14, 7.16, 11.04], "La9": [0.82, 7.94, 2.5], "La10": [5.05, 7.97, 15.87], "La11": [8.29, 6.77, 8.82], "La12": [1.97, 8.48, 6.59], "La13": [8.13, 1.3, 5.44], "La14": [11.97, 1.74, 11.34], "La15": [8.48, 10.18, 6.94], "La16": [5.9, 3.87, 6.6], "La17": [12.52, 4.79, 8.46], "La19": [6.6, 5.01, 2.22], "La20": [9.4, 7.65, 2.96], "La21": [12.32, 2.56, 5.29], "La22": [6.89, 1.79, 12.6], "La23": [9.15, 2.29, 2.09], "La24": [9.02, 11.56, 10.63], "La25": [4.76, 1.62, 3.55], "La26": [5.83, 0.82, 9.36], "La27": [5.09, 10.89, 6.07], "La28": [3.97, 5.95, 8.26], "La29": [10.72, 10.54, 0.66], "La30": [1.99, 11.24, 3.99], "La31": [7.14, 10.65, 2.82], "La32": [6.44, 4.49, 10.47], "La33": [3.99, 10.68, 0.64], "La34": [5.39, 9.16, 9.52], "La35": [7.71, 8.36, -0.17], "La36": [2.21, 10.99, 9.84], "La37": [3.24, 4.66, 0.87], "La38": [3.07, 3.1, 10.18], "La39": [10.36, 5.04, 11.63], "La40": [9.46, 2.76, 8.7], "La41": [10.99, 7.78, 6.22], "La42": [2.86, 4.98, 4.45], "O43": [14.09, 1.32, 10.05], "O44": [10.22, 9.7, 11.32], "O46": [5.91, 0.13, 1.64], "O47": [4.79, 2.71, 8.26], "O49": [3.65, 11.74, 11.58], "O50": [4.35, 11.01, 8.42], "O51": [10.22, 9.31, 8.06], "O52": [6.12, 9.18, 4.52], "O53": [7.64, 3.15, 3.86], "O54": [8.49, 6.54, 1.06], "O55": [0.89, 10.01, 7.98], "O56": [4.01, 5.35, 10.59], "O57": [6.7, -1.06, 10.75], "O58": [13.74, 3.74, 6.69], "O59": [7.05, 12.05, 7.24], "O60": [12.53, 0.52, 3.76], "O62": [3.53, 9.27, 14.72], "O63": [3.11, 0.42, 2.39], "O64": [2.0, 7.2, 4.45], "O65": [8.48, 3.33, 13.15], "O66": [13.2, 9.17, 11.74], "O67": [8.98, 6.58, 6.61], "O69": [2.21, 3.17, 12.33], "O70": [6.73, 7.42, 10.65], "O71": [4.17, 5.96, 2.69], "O72": [4.7, 6.11, 5.91], "O73": [8.08, 3.24, 6.77], "O74": [8.69, 9.45, 1.65], "O75": [2.34, 4.34, 8.32], "O76": [9.76, 7.08, 10.55], "O77": [10.62, 0.72, 9.55], "O78": [-0.09, 12.22, -0.81], "O79": [5.16, 2.7, 11.28], "O80": [6.27, 5.51, 8.3], "O81": [9.3, 0.74, 0.18], "O82": [5.35, 5.7, 0.18], "O83": [4.22, 3.21, 5.24], "O84": [7.76, 6.17, 3.99], "O85": [10.64, 3.56, 0.68], "O86": [7.8, 1.75, 10.26], "O87": [0.05, 7.07, 7.06], "O88": [4.89, 3.23, 1.83], "O89": [5.48, 8.66, 1.23], "O90": [1.24, 6.39, 0.82], "O91": [3.35, 9.62, 5.23], "O92": [10.65, 3.34, 3.7], "O93": [3.43, 8.68, -0.79], "O94": [6.31, 0.21, 4.65], "O95": [11.29, 3.55, 9.98], "O96": [3.19, 7.99, 8.74], "O97": [12.52, 6.26, 11.01], "O98": [12.41, -2.18, 5.9], "O99": [9.26, 9.16, 4.97], "O100": [1.47, 3.76, 2.78], "O101": [6.82, 8.65, 7.7], "O102": [10.88, 3.75, 6.87], "O103": [11.37, 9.21, 2.62], "O104": [11.16, 6.48, 4.04], "O105": [3.63, 0.5, 5.39], "Ti106": [5.63, 7.31, 12.27]}}, {"charge": "+2", "unpaired_electrons": 2, "carriers": "some trapped elsewhere in the film", "formation_energy_in_r2scan_ev": -5.66, "correction_included_in_hse06_ev": 0.72, "bonds_of_the_added_Ti": "O at 1.88, O at 1.91, O at 1.93, O at 1.96 Å", "atoms_with_most_spin": [{"atom": "Ti106", "spin": 0.79}, {"atom": "La8", "spin": 0.18, "from_the_added_atom_angstrom": 3.6, "bonds": "O at 2.30, O at 2.38, O at 2.41, O at 2.41, O at 2.56 Å"}, {"atom": "La39", "spin": 0.14, "from_the_added_atom_angstrom": 5.0, "bonds": "O at 2.42, O at 2.43, O at 2.44, O at 2.44, O at 2.48, O at 2.53 Å"}, {"atom": "La1", "spin": 0.13, "from_the_added_atom_angstrom": 6.1, "bonds": "O at 2.37, O at 2.41, O at 2.44, O at 2.45, O at 2.45, O at 2.77 Å"}], "other_minima": [{"uncorrected_energy_over_this_in_hse06_ev": 0.18, "unpaired_electrons": 2}, {"uncorrected_energy_over_this_in_hse06_ev": 0.5, "unpaired_electrons": 2, "carriers": "on or beside the defect"}], "unpaired_electrons_tried_in_either_method": [0, 2], "starts": {"HSE06": 3, "r²SCAN": 23}, "largest_force_ev_per_angstrom": 0.04, "relaxed_positions_of_atoms_that_moved_over_0.15_angstrom": {"La1": [12.0, 4.65, 2.17], "La2": [-0.51, 11.45, 6.84], "La3": [1.41, 1.35, 0.96], "La4": [11.85, 8.41, 9.95], "La5": [2.59, 2.06, 6.81], "La6": [9.22, 4.66, 5.23], "La7": [6.5, 7.33, 5.95], "La8": [2.31, 7.34, 11.2], "La9": [0.76, 7.96, 2.52], "La10": [4.99, 8.0, 15.78], "La12": [2.04, 8.48, 6.56], "La14": [11.96, 1.81, 11.37], "La15": [8.55, 10.25, 6.96], "La16": [5.83, 3.91, 6.58], "La17": [12.46, 4.78, 8.34], "La19": [6.49, 5.07, 2.33], "La20": [9.3, 7.66, 3.02], "La21": [12.23, 2.58, 5.21], "La22": [6.8, 1.89, 12.6], "La23": [9.07, 2.28, 2.13], "La24": [9.03, 11.59, 10.65], "La25": [4.76, 1.59, 3.57], "La26": [5.83, 0.83, 9.35], "La27": [4.95, 10.77, 6.09], "La28": [3.79, 6.1, 8.16], "La29": [10.75, 10.57, 0.67], "La30": [1.93, 11.27, 3.92], "La31": [7.08, 10.63, 2.82], "La32": [6.27, 4.61, 10.31], "La33": [3.99, 10.75, 0.57], "La34": [5.53, 9.16, 9.35], "La35": [7.82, 8.36, -0.21], "La36": [2.24, 11.12, 9.85], "La37": [3.2, 4.68, 0.83], "La38": [3.02, 3.17, 10.1], "La39": [9.99, 4.85, 11.81], "La40": [9.43, 2.78, 8.7], "La41": [11.0, 7.84, 6.19], "La42": [2.85, 4.94, 4.38], "O43": [14.05, 1.37, 10.01], "O44": [10.3, 9.72, 11.28], "O46": [5.9, 0.17, 1.6], "O47": [4.85, 2.83, 8.38], "O48": [9.97, 0.16, 6.36], "O49": [3.7, 11.9, 11.55], "O50": [4.31, 11.09, 8.49], "O51": [10.36, 9.42, 8.08], "O52": [6.03, 9.12, 4.51], "O53": [7.48, 3.12, 3.91], "O54": [8.26, 6.53, 1.15], "O55": [0.97, 10.08, 7.95], "O56": [3.94, 5.5, 10.49], "O57": [6.75, -1.05, 10.67], "O58": [13.67, 3.75, 6.58], "O59": [6.98, 12.02, 7.25], "O60": [12.46, 0.59, 3.67], "O61": [8.53, 4.63, 9.88], "O62": [3.47, 9.27, 14.57], "O63": [3.1, 0.44, 2.35], "O64": [1.96, 7.16, 4.46], "O65": [8.44, 3.39, 13.18], "O66": [13.25, 9.25, 11.78], "O67": [9.05, 6.58, 6.63], "O69": [2.08, 3.25, 12.22], "O70": [6.84, 7.44, 10.63], "O71": [4.17, 5.98, 2.66], "O72": [4.65, 5.86, 5.79], "O73": [8.03, 3.24, 6.81], "O74": [8.68, 9.46, 1.63], "O75": [2.29, 4.27, 8.2], "O77": [10.62, 0.78, 9.56], "O78": [-0.08, 12.3, -0.81], "O79": [5.07, 2.87, 11.37], "O80": [6.24, 5.7, 8.17], "O81": [9.32, 0.76, 0.21], "O82": [5.27, 5.74, 0.13], "O83": [4.14, 3.13, 5.24], "O84": [7.64, 6.2, 4.12], "O85": [10.51, 3.55, 0.7], "O86": [7.79, 1.74, 10.31], "O87": [-0.11, 7.06, 7.04], "O88": [4.82, 3.26, 1.88], "O89": [5.48, 8.73, 1.17], "O90": [1.35, 6.38, 0.92], "O91": [3.22, 9.67, 5.02], "O92": [10.54, 3.41, 3.68], "O93": [3.5, 8.75, -0.97], "O94": [6.25, 0.13, 4.66], "O95": [11.24, 3.68, 10.02], "O96": [4.4, 8.31, 7.34], "O97": [14.35, 7.37, 9.79], "O98": [12.38, -2.12, 5.83], "O99": [9.24, 9.25, 4.96], "O100": [1.4, 3.68, 2.67], "O101": [7.22, 8.63, 7.84], "O102": [10.84, 3.74, 6.89], "O103": [11.34, 9.26, 2.64], "O104": [11.1, 6.52, 4.02], "O105": [3.58, 0.46, 5.41], "Ti106": [5.72, 7.36, 12.21]}}, {"charge": "+1", "unpaired_electrons": 1, "carriers": "some trapped elsewhere in the film", "lowest_of_the_charges_tried_at_fermi_levels": "above 4.04 eV and below 4.24 eV", "formation_energy_in_r2scan_ev": -2.28, "correction_included_in_hse06_ev": 0.43, "bonds_of_the_added_Ti": "O at 1.89, O at 1.91, O at 1.94, O at 1.96 Å", "atoms_with_most_spin": [{"atom": "Ti106", "spin": 0.81}, {"atom": "La28", "spin": 0.23, "from_the_added_atom_angstrom": 4.7, "bonds": "O at 2.25, O at 2.34, O at 2.42, O at 2.45, O at 2.56 Å"}, {"atom": "La12", "spin": 0.22, "from_the_added_atom_angstrom": 6.9, "bonds": "O at 2.27, O at 2.39, O at 2.47, O at 2.50, O at 2.59, O at 2.92 Å"}, {"atom": "La1", "spin": -0.19, "from_the_added_atom_angstrom": 6.0, "bonds": "O at 2.36, O at 2.40, O at 2.43, O at 2.45, O at 2.47, O at 2.82 Å"}], "trapped_pairs": [{"what": "a pair of electrons", "mainly_on": [{"atom": "La1", "share": 0.18, "from_the_added_atom_angstrom": 6.0, "bonds": "O at 2.36, O at 2.40, O at 2.43, O at 2.45, O at 2.47, O at 2.82 Å"}, {"atom": "La20", "share": 0.17, "from_the_added_atom_angstrom": 5.5, "bonds": "O at 2.33, O at 2.39, O at 2.40, O at 2.44, O at 2.58, O at 2.66 Å"}, {"atom": "La39", "share": 0.1, "from_the_added_atom_angstrom": 5.0, "bonds": "O at 2.42, O at 2.44, O at 2.44, O at 2.45, O at 2.47, O at 2.52 Å"}]}], "other_minima": [{"uncorrected_energy_over_this_in_hse06_ev": 0.02, "unpaired_electrons": 3}, {"uncorrected_energy_over_this_in_hse06_ev": 0.21, "unpaired_electrons": 1}, {"uncorrected_energy_over_this_in_hse06_ev": 0.23, "unpaired_electrons": 3}], "unpaired_electrons_tried_in_either_method": [1, 3], "starts": {"HSE06": 5, "r²SCAN": 33}, "largest_force_ev_per_angstrom": 0.026, "relaxed_positions_of_atoms_that_moved_over_0.15_angstrom": {"La1": [12.04, 4.62, 2.2], "La3": [1.37, 1.22, 0.97], "La4": [11.72, 8.32, 9.97], "La5": [2.61, 2.06, 6.88], "La6": [9.32, 4.65, 5.19], "La7": [6.74, 7.32, 5.73], "La8": [2.22, 7.2, 11.06], "La9": [0.79, 7.94, 2.41], "La10": [5.0, 7.98, 15.86], "La11": [8.31, 6.77, 8.85], "La12": [1.91, 8.41, 6.56], "La13": [8.08, 1.33, 5.46], "La14": [11.96, 1.79, 11.33], "La15": [8.45, 10.23, 6.93], "La16": [5.88, 3.95, 6.63], "La17": [12.59, 4.93, 8.51], "La19": [6.53, 5.05, 2.27], "La20": [9.41, 7.6, 2.83], "La21": [12.31, 2.6, 5.28], "La22": [6.92, 1.81, 12.6], "La23": [9.13, 2.29, 2.11], "La24": [9.05, 11.56, 10.55], "La25": [4.74, 1.63, 3.57], "La26": [5.85, 0.84, 9.38], "La27": [5.03, 10.88, 6.08], "La28": [3.78, 5.95, 8.21], "La29": [10.72, 10.53, 0.64], "La30": [1.95, 11.24, 4.0], "La31": [7.12, 10.63, 2.84], "La32": [6.26, 4.53, 10.39], "La33": [3.99, 10.71, 0.64], "La34": [5.39, 9.16, 9.49], "La35": [7.7, 8.41, -0.21], "La36": [2.21, 10.99, 9.81], "La37": [3.19, 4.62, 0.97], "La38": [3.06, 3.05, 10.21], "La39": [10.04, 4.89, 11.79], "La40": [9.49, 2.83, 8.68], "La41": [10.91, 7.84, 6.11], "La42": [2.82, 5.06, 4.57], "O43": [14.07, 1.27, 10.05], "O44": [10.23, 9.71, 11.3], "O46": [5.89, 0.16, 1.67], "O47": [4.91, 2.82, 8.39], "O49": [3.62, 11.76, 11.58], "O50": [4.35, 11.07, 8.43], "O51": [10.15, 9.5, 8.16], "O52": [6.05, 9.19, 4.52], "O53": [7.62, 3.16, 3.85], "O54": [8.16, 6.55, 1.08], "O55": [0.86, 10.0, 7.99], "O56": [3.92, 5.33, 10.54], "O57": [6.73, -1.04, 10.78], "O58": [13.71, 3.72, 6.69], "O59": [7.02, 12.08, 7.24], "O60": [12.49, 0.55, 3.75], "O61": [8.52, 4.65, 9.86], "O62": [3.49, 9.29, 14.68], "O63": [3.08, 0.44, 2.4], "O64": [1.96, 7.28, 4.32], "O65": [8.51, 3.41, 13.12], "O66": [13.21, 9.19, 11.74], "O67": [8.94, 6.6, 6.63], "O69": [2.13, 3.16, 12.34], "O70": [6.75, 7.45, 10.66], "O71": [4.2, 5.94, 2.74], "O72": [4.76, 6.1, 5.84], "O73": [8.05, 3.28, 6.77], "O74": [8.68, 9.45, 1.63], "O75": [2.35, 4.1, 8.32], "O76": [9.83, 6.99, 10.61], "O77": [10.66, 0.81, 9.52], "O78": [-0.13, 12.25, -0.82], "O79": [5.16, 2.67, 11.34], "O80": [6.21, 5.64, 8.26], "O81": [9.26, 0.77, 0.14], "O82": [5.23, 5.7, 0.16], "O83": [4.2, 3.21, 5.29], "O84": [7.79, 6.19, 4.0], "O85": [10.57, 3.55, 0.68], "O86": [7.84, 1.73, 10.27], "O87": [-0.19, 7.16, 6.96], "O88": [4.92, 3.21, 1.85], "O89": [5.47, 8.72, 1.25], "O90": [1.41, 6.35, 0.86], "O91": [3.3, 9.61, 5.23], "O92": [10.63, 3.37, 3.68], "O93": [3.47, 8.71, -0.8], "O94": [6.28, 0.21, 4.66], "O95": [11.24, 3.67, 10.05], "O96": [3.35, 8.11, 8.69], "O97": [13.15, 6.44, 10.39], "O98": [12.34, -2.11, 5.9], "O99": [9.18, 9.21, 4.93], "O100": [1.48, 3.79, 2.79], "O101": [6.86, 8.69, 7.7], "O102": [10.84, 3.76, 6.85], "O103": [11.35, 9.29, 2.64], "O104": [11.12, 6.5, 4.1], "O105": [3.6, 0.48, 5.39], "Ti106": [5.67, 7.33, 12.28]}}, {"charge": "0", "unpaired_electrons": 2, "carriers": "some trapped elsewhere in the film", "lowest_of_the_charges_tried_at_fermi_levels": "above 4.24 eV", "formation_energy_in_r2scan_ev": 1.12, "bonds_of_the_added_Ti": "O at 1.90, O at 1.92, O at 1.92, O at 1.94 Å", "atoms_with_most_spin": [{"atom": "Ti106", "spin": 0.81}, {"atom": "La28", "spin": 0.24, "from_the_added_atom_angstrom": 4.6, "bonds": "O at 2.24, O at 2.36, O at 2.42, O at 2.45, O at 2.58, O at 3.17 Å"}, {"atom": "La12", "spin": 0.22, "from_the_added_atom_angstrom": 6.9, "bonds": "O at 2.26, O at 2.39, O at 2.47, O at 2.50, O at 2.64, O at 2.92 Å"}, {"atom": "La1", "spin": -0.18, "from_the_added_atom_angstrom": 6.0, "bonds": "O at 2.38, O at 2.41, O at 2.44, O at 2.44, O at 2.48, O at 2.76 Å"}], "trapped_pairs": [{"what": "a pair of electrons", "mainly_on": [{"atom": "La1", "share": 0.18, "from_the_added_atom_angstrom": 6.0, "bonds": "O at 2.38, O at 2.41, O at 2.44, O at 2.44, O at 2.48, O at 2.76 Å"}, {"atom": "La20", "share": 0.17, "from_the_added_atom_angstrom": 5.5, "bonds": "O at 2.34, O at 2.39, O at 2.40, O at 2.42, O at 2.57, O at 2.71 Å"}, {"atom": "La39", "share": 0.11, "from_the_added_atom_angstrom": 5.0, "bonds": "O at 2.42, O at 2.43, O at 2.45, O at 2.46, O at 2.47, O at 2.51 Å"}]}], "other_minima": [{"uncorrected_energy_over_this_in_hse06_ev": 0.08, "unpaired_electrons": 4}, {"uncorrected_energy_over_this_in_hse06_ev": 0.16, "unpaired_electrons": 2}], "unpaired_electrons_tried_in_either_method": [0, 2, 4], "starts": {"HSE06": 5, "r²SCAN": 29}, "largest_force_ev_per_angstrom": 0.016, "relaxed_positions_of_atoms_that_moved_over_0.15_angstrom": {"La1": [12.0, 4.64, 2.19], "La3": [1.34, 1.23, 0.97], "La4": [11.74, 8.32, 9.92], "La5": [2.61, 2.05, 6.85], "La6": [9.3, 4.65, 5.18], "La7": [6.72, 7.36, 5.66], "La8": [2.24, 7.24, 11.04], "La9": [0.75, 7.96, 2.4], "La10": [4.96, 7.98, 15.77], "La11": [8.31, 6.77, 8.83], "La12": [1.92, 8.4, 6.52], "La13": [8.07, 1.31, 5.48], "La14": [11.92, 1.76, 11.32], "La15": [8.46, 10.23, 7.05], "La16": [5.87, 3.99, 6.6], "La17": [12.6, 4.92, 8.49], "La19": [6.5, 5.05, 2.24], "La20": [9.37, 7.59, 2.79], "La21": [12.28, 2.6, 5.27], "La22": [6.86, 1.79, 12.58], "La23": [9.09, 2.28, 2.11], "La24": [8.95, 11.56, 10.59], "La25": [4.75, 1.61, 3.58], "La26": [5.83, 0.9, 9.35], "La27": [5.07, 10.81, 6.07], "La28": [3.78, 5.99, 8.2], "La29": [10.7, 10.53, 0.62], "La30": [1.96, 11.24, 3.97], "La31": [7.12, 10.63, 2.82], "La32": [6.24, 4.55, 10.36], "La33": [4.02, 10.77, 0.56], "La34": [5.47, 9.24, 9.48], "La35": [7.71, 8.42, -0.3], "La36": [2.21, 10.99, 9.8], "La37": [3.16, 4.63, 0.94], "La38": [3.02, 3.07, 10.19], "La39": [10.01, 4.87, 11.78], "La40": [9.47, 2.81, 8.67], "La41": [10.91, 7.86, 6.1], "La42": [2.81, 5.06, 4.55], "O43": [14.04, 1.28, 10.03], "O44": [10.26, 9.72, 11.25], "O46": [5.89, 0.2, 1.72], "O47": [4.92, 2.89, 8.4], "O49": [3.54, 11.79, 11.6], "O50": [4.35, 11.12, 8.44], "O51": [10.35, 9.4, 7.97], "O52": [6.01, 9.16, 4.35], "O53": [7.57, 3.14, 3.86], "O54": [8.13, 6.55, 1.03], "O55": [0.9, 10.0, 7.97], "O56": [3.91, 5.35, 10.53], "O57": [6.51, -0.81, 11.07], "O58": [13.69, 3.71, 6.67], "O59": [7.04, 12.11, 7.26], "O60": [12.47, 0.54, 3.75], "O61": [8.51, 4.66, 9.83], "O62": [3.45, 9.3, 14.63], "O63": [3.08, 0.47, 2.38], "O64": [1.94, 7.26, 4.29], "O65": [8.47, 3.39, 13.11], "O66": [13.21, 9.2, 11.72], "O67": [8.89, 6.64, 6.61], "O69": [2.1, 3.18, 12.32], "O70": [6.71, 7.39, 10.62], "O71": [4.19, 5.93, 2.72], "O72": [4.75, 6.09, 5.81], "O73": [8.04, 3.29, 6.77], "O74": [8.65, 9.45, 1.56], "O75": [2.36, 4.11, 8.28], "O76": [9.87, 6.97, 10.57], "O77": [10.59, 0.76, 9.53], "O78": [-0.16, 12.26, -0.83], "O79": [5.12, 2.7, 11.33], "O80": [6.21, 5.69, 8.23], "O81": [9.23, 0.75, 0.17], "O82": [5.19, 5.7, 0.15], "O83": [4.19, 3.21, 5.29], "O84": [7.79, 6.17, 3.94], "O85": [10.54, 3.53, 0.68], "O86": [7.82, 1.77, 10.25], "O87": [-0.16, 7.11, 6.9], "O88": [4.88, 3.21, 1.84], "O89": [5.45, 8.72, 1.18], "O90": [1.37, 6.36, 0.84], "O91": [3.3, 9.6, 5.19], "O92": [10.59, 3.36, 3.67], "O93": [3.47, 8.76, -0.85], "O94": [6.29, 0.17, 4.68], "O95": [11.22, 3.65, 10.03], "O96": [3.41, 8.15, 8.69], "O97": [13.24, 6.47, 10.31], "O98": [12.38, -2.12, 5.83], "O99": [9.13, 9.22, 4.95], "O100": [1.43, 3.79, 2.77], "O101": [6.53, 8.92, 7.37], "O102": [10.83, 3.76, 6.83], "O103": [11.3, 9.28, 2.62], "O104": [11.09, 6.48, 4.03], "O105": [3.6, 0.47, 5.39], "Ti106": [5.64, 7.33, 12.24]}}]}